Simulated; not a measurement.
{"formula": "MgPd2Cu2", "space_group": "C2/m", "property": "relaxed structure and formation energy", "method": {"name": "r²SCAN", "program": "dft", "known_error": "On alloys and other crystals with few anions or none in our tests, it missed measured formation enthalpies by 0.05 eV per atom and volumes by 1.5% on average. Its competing phases and elements may have used any of our builds. Put on one zero, their energies agreed within 0.13 meV per atom in nine of ten, but about one magnetic run in fifty ended in another state."}, "notes": ["A learned potential took the relaxation's first steps, and DFT finished it. No distortion of lower symmetry was looked for, except any that an order of spins or orbitals brings, so the crystal may be unstable against one.", "The hull is built from a list of measured and predicted phases of these elements, in the same method. Most of those were relaxed by a learned potential and then loosely by DFT, which in a few left the potential's cell as it was.", "In our tests the cohesive energies of 22 transition metals missed by 0.4 eV per atom on average, and a compound carries its elements' errors in proportion.", "The states at the Fermi level are averaged over about 0.1 eV.", "The formation energy is relative to hcp Mg, fcc Pd (ferromagnetic in r²SCAN, unlike the real metal; the moments lower that metal by about 10 meV per Pd atom) and fcc Cu.", "Our list of phases has no other structure of this formula, so none was compared."], "values": {"formation_energy_eV_per_atom": -0.298, "energy_above_hull_meV_per_atom": 84, "cohesive_energy_eV_per_atom": 3.84, "band_gap_eV": 0.0, "states_at_fermi_level_per_eV_per_atom": 0.34, "unenhanced_sommerfeld_coefficient_mJ_per_K2_per_mol_of_atoms": 0.8, "density_g_per_cm3": 8.69, "volume_Å3_per_atom": 13.92, "magnetic_order": "none", "dimensions_of_bonding": 3, "is_polar": false, "nearest_neighbours_Å": {"Cu–Cu": 2.51, "Pd–Cu": 2.62, "Mg–Pd": 2.65}, "neighbours": {"Mg": "6 Pd (4 at 2.65 and 2 at 2.75 Å) and 6 Cu (2 at 2.71 and 4 at 2.77 Å) [cuboctahedron]", "Pd": "6 Cu at 2.62 to 2.70 Å, 3 Mg (2 at 2.65 and 1 at 2.75 Å) and 3 Pd (1 at 2.70 and 2 at 2.84 Å) [cuboctahedron]", "Cu": "3 Cu (1 at 2.51 and 2 at 2.78 Å), 6 Pd at 2.62 to 2.70 Å and 3 Mg (1 at 2.71 and 2 at 2.77 Å) [cuboctahedron]"}, "shortest_distances_of_other_pairs_Å": {"Mg–Mg": 3.9}, "lowest_mixture_of_other_formulas": [{"formula": "MgPd2Cu", "space_group": "Fm-3m", "share_of_atoms": 0.8, "formation_energy_eV_per_atom": -0.477, "structure_is_by_analogy": true}, {"formula": "Cu", "share_of_atoms": 0.2}], "energy_above_that_mixture_meV_per_atom": 84}, "structure": {"cell": {"a": 8.312, "b": 3.902, "c": 5.936, "beta": 133.68}, "sites": [["Mg", "2a", 0, 0, 0], ["Pd", "4i", 0.4149, 0, 0.2073], ["Cu", "4i", 0.1901, 0, 0.5974]], "relaxed_in": "r²SCAN", "before_relaxation": {"source": "a calculated one from the Alexandria database", "space_group": "C2/m", "cell": {"a": 8.359, "b": 3.951, "c": 5.973, "beta": 132.96}, "sites": [["Mg", "2a", 0, 0, 0], ["Pd", "4i", 0.4138, 0, 0.2065], ["Cu", "4i", 0.1905, 0, 0.5972]]}}, "notes_on_the_results": {"notes": ["No lower state came from starting with parallel spins."]}, "run_times": {"relaxation_and_ground_state": ["The learned potential PET-MAD, first guess at the structure, which DFT may not use (5 atoms): 13 s on 4 vCPUs (AMD EPYC).", "r²SCAN single point, 5 runs (5 atoms): from 9 s (144 k-points, spin-polarised) to 22 s (1,296 k-points) on 4 vCPUs (AMD EPYC), summing to 65 s.", "r²SCAN relaxation, 2 runs (5 atoms): 7 s (560 k-points, 4 steps) and 13 s (1,296 k-points, 5 steps) on 16 vCPUs (AMD EPYC).", "r²SCAN single point with band energies (5 atoms, 640 k-points, bands at 814 k-points): 9 s on 16 vCPUs (AMD EPYC).", "Together these used 13 vCPU-minutes."]}}